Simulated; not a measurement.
{"formula": "Pd3Se", "space_group": "Cmcm", "property": "phonon-limited electrical resistivity", "method": {"name": "An attempt at harmonic phonons and their coupling to the electrons by linear response in r²SCAN, without spin–orbit coupling", "program": "dft", "known_error": "In our tests, several metals that have been made had an imaginary phonon in PBEsol, and of the 48 that didn't, three had one in r²SCAN."}, "values": {"resistivity_300K_microohm_cm": null}, "structure": {"cell": {"a": 7.689, "b": 5.586, "c": 6.205}, "sites": [["Pd", "4a", 0, 0, 0], ["Pd", "8g", 0.1978, 0.3225, 0.25], ["Se", "4c", 0, 0.6691, 0.25]], "relaxed_in": "r²SCAN", "starting_structure": "a calculated one from the Alexandria database"}, "ground_state": {"method": "r²SCAN", "program": "dft", "energy_above_hull_meV_per_atom": 20, "magnetic_order": "none"}, "notes_on_the_results": {"notes": ["No value is given. In r²SCAN it has an imaginary harmonic phonon, of 2.7i meV at q = (1, 0, 0) in the reciprocal axes of the cell that is given. The crystal may distort, or be held by its atoms' own motion, or the functional may be wrong. A mode this small can also come from too few k-points. In that phonon, Pd has 100% of the atoms' mean square displacement. That displacement is 67% along c and 33% along a. Of the mean square motion between Pd and its nearest neighbours (Se), nearly all is across the bonds."]}, "run_times": {"this_property": ["r²SCAN single point, 2 runs (8 atoms): 7 s (72 k-points) and 19 s (648 k-points) on 4 vCPUs (AMD EPYC).", "r²SCAN relaxation (8 atoms, 320 k-points, 3 steps): 7 s on 16 vCPUs (AMD EPYC).", "r²SCAN DFPT electron–phonon coupling with its ground state, Boltzmann resistivity and Eliashberg equations, stopped early after an imaginary phonon (8 atoms, 216 k-points, 8-point q-mesh): 2.5 min on 60 vCPUs (Intel Xeon).", "Together these used 2.6 vCPU-hours."]}}